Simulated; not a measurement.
{"formula": "Rb2CuMgF6", "space_group": "P4/mmm", "property": "relaxed structure and formation energy", "method": {"name": "r²SCAN", "program": "dft", "known_error": "On oxides and halides in our tests, it missed measured formation enthalpies by 0.07 eV per atom and volumes by 1% on average. Its competing phases and elements may have used any of our builds. Put on one zero, their energies agreed within 0.13 meV per atom in nine of ten, but about one magnetic run in fifty ended in another state."}, "notes": ["A learned potential took the relaxation's first steps, and DFT finished it. No distortion of lower symmetry was looked for, except any that an order of spins or orbitals brings, so the crystal may be unstable against one.", "The hull is built from a list of measured and predicted phases of these elements, in the same method. Most of those were relaxed by a learned potential and then loosely by DFT, which in a few left the potential's cell as it was.", "In our tests the cohesive energies of 22 transition metals missed by 0.4 eV per atom on average, and a compound carries its elements' errors in proportion.", "The states at the Fermi level are averaged over about 0.1 eV.", "A label such as F1 counts that element's sites, in the structure's order.", "The formation energy is relative to bcc Rb, fcc Cu, hcp Mg and F₂ molecules.", "Our list of phases has no other structure of this formula, so none was compared.", "Without a U, r²SCAN can turn an insulating oxide or halide with moments into a metal.", "r²SCAN can give a metal moments that are too large, or that the real one lacks, and can choose the wrong order."], "caution": "Some of these results are doubtful; see the notes after them.", "structure": {"cell": {"a": 4.084, "c": 8.078}, "sites": [["Rb", "2g", 0, 0, 0.2465], ["Cu", "1c", 0.5, 0.5, 0], ["Mg", "1d", 0.5, 0.5, 0.5], ["F", "2e", 0, 0.5, 0.5], ["F", "2f", 0, 0.5, 0], ["F", "2h", 0.5, 0.5, 0.2494]], "relaxed_in": "r²SCAN", "before_relaxation": {"source": "a calculated one, made by putting other elements into a structure from the Materials Project or the Crystallography Open Database and relaxing it with the learned potential PET-OMat", "space_group": "P4/mmm", "cell": {"a": 4.139, "c": 8.268}, "sites": [["Rb", "2g", 0, 0, 0.2468], ["Cu", "1c", 0.5, 0.5, 0], ["Mg", "1d", 0.5, 0.5, 0.5], ["F", "2e", 0, 0.5, 0.5], ["F", "2f", 0, 0.5, 0], ["F", "2h", 0.5, 0.5, 0.2506]]}}, "values": {"formation_energy_eV_per_atom": -2.935, "energy_above_hull_meV_per_atom": 25, "cohesive_energy_eV_per_atom": 4.17, "band_gap_eV": 0.0, "states_at_fermi_level_per_eV_per_atom": 0.12, "unenhanced_sommerfeld_coefficient_mJ_per_K2_per_mol_of_atoms": 0.28, "density_g_per_cm3": 4.59, "volume_Å3_per_atom": 13.48, "magnetic_order": "ferromagnetic", "kind_of_order_is_decided_in_this_method": false, "net_moment_μB_per_formula_unit": 1.0, "dimensions_of_bonding": 3, "is_polar": false, "nearest_neighbours_Å": {"Cu–F": 2.01, "Mg–F": 2.02, "Rb–F": 2.85}, "neighbours": {"Rb": "12 F (4 at 2.85 and 8 at 2.89 Å) [RbF₁₂ cuboctahedron]", "Cu": "6 F (2 at 2.01 and 4 at 2.04 Å) [CuF₆ octahedron]", "Mg": "6 F (2 at 2.02 and 4 at 2.04 Å) [MgF₆ octahedron]", "F1": "2 Mg at 2.04 Å (180° apart) and 4 Rb at 2.89 Å", "F2": "2 Cu at 2.04 Å (180° apart) and 4 Rb at 2.85 Å", "F3": "1 Cu at 2.01 Å, 1 Mg at 2.02 Å and 4 Rb at 2.89 Å"}, "shortest_distances_of_other_pairs_Å": {"Rb–Cu": 3.51, "Rb–Mg": 3.54, "Rb–Rb": 3.98}, "lowest_mixture_of_other_formulas": [{"formula": "RbCuF3", "space_group": "I4/mcm", "share_of_atoms": 0.5, "formation_energy_eV_per_atom": -2.38, "structure_is_from": "the Materials Project"}, {"formula": "RbMgF3", "space_group": "Pm-3m", "share_of_atoms": 0.5, "formation_energy_eV_per_atom": -3.541, "structure_is_from": "the Materials Project"}], "energy_above_that_mixture_meV_per_atom": 25}, "notes_on_the_results": {"notes": ["Through its 6 F, Cu shares corners with 4 Cu (Cu–F–Cu 180°) and 2 Mg. Through its 6 F, Mg shares corners with 2 Cu and 4 Mg (Mg–F–Mg 180°). That count leaves out Rb.", "The magnetic order is undecided, since the lowest states are too close to rank with confidence.", "The Cu ions lie on a symmetry axis and, by a rough count from the net moment, may have their d level partly filled, and no run started from a Jahn–Teller distortion that alternates from ion to ion. So r²SCAN could have missed a gap that needs such a distortion, or an order of the orbitals or charges.", "Its electrons could fill whole bands, but these overlap the next by at least 0.76 eV."]}, "run_times": {"relaxation_and_ground_state": ["The learned potential PET-MAD, first guess at the structure, which DFT may not use (10 atoms): 11 s on 4 vCPUs (Intel Xeon).", "r²SCAN single point, 15 runs: from 6 s (10 atoms, 192 k-points, light settings) to 86 s (40 atoms, 48 k-points, spin-polarised, light settings) on 4 vCPUs, summing to 5.8 min.", "r²SCAN relaxation (10 atoms, 294 k-points, spin-polarised, 7 steps): 14 s on 16 vCPUs (AMD EPYC).", "r²SCAN single point with band energies, 2 runs (10 atoms, 648 k-points, spin-polarised): 16 s (bands at 15 k-points) and 41 s (bands at 160 k-points) on 4 vCPUs.", "Together these used 31 vCPU-minutes."]}}